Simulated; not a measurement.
{"formula": "Ag6TeF12", "space_group": "R-3", "property": "lattice thermal conductivity", "of": {"temperature_K": 300}, "method": {"name": "harmonic phonons by finite displacements in r²SCAN", "program": "Our DFT code for the forces and phonopy 4.13 for the interpolation, with our own scripts for the force constants and sums", "known_error": "In our tests of r²SCAN, 11 of 136 crystals with a measured structure had an imaginary mode, and in 7 crystals whose lowest mode was at 20i to 73i cm⁻¹, VASP's lay within 9 cm⁻¹ of it."}, "notes": ["The electrons are smeared by 0.15 eV, which weakens any anomaly that comes from the Fermi surface.", "The k-points can move a metal's low modes far: in our tests a denser mesh raised one by half in one metal, and made a large imaginary one real in another.", "The spectrum is that of this magnetic state, and weak moments that the real metal lacks could hide an instability.", "The values leave out spin–orbit coupling.", "The remaining notes are on the crystal's structure and ground state.", "Without a U, r²SCAN can turn an insulating oxide or halide with moments into a metal.", "r²SCAN can give a metal moments that are too large, or that the real one lacks, and can choose the wrong order."], "caution": "Some of these results are doubtful; see the notes after them.", "values": {"conductivity_W_per_m_K": null}, "structure": {"cell": {"a": 10.251, "c": 9.715}, "sites": [["Ag", "18f", 0.036, 0.246, 0.643], ["Te", "3a", 0, 0, 0], ["F", "18f", 0.0154, 0.231, 0.399], ["F", "18f", 0.0511, 0.185, 0.8796]], "relaxed_in": "r²SCAN", "starting_structure": "a calculated one from the Alexandria database"}, "ground_state": {"method": "r²SCAN", "program": "our DFT code", "energy_above_hull_meV_per_atom": 73, "magnetic_order": "ferromagnetic"}, "notes_on_the_results": {"notes": ["No conductivity was calculated, since the Boltzmann equation needs every phonon to be real.", "The imaginary modes weren't calculated again with more k-points, although too few can make one where the bands are steep.", "There are imaginary modes at 4 of the 4 wavevectors that were calculated. The lowest calculated mode is 115i cm⁻¹ at Γ. It has 84% of its kinetic energy on F and 14% on Te, and moves the atoms mostly perpendicular to c. F moves furthest. So in r²SCAN the crystal would distort at 0 K, but that functional can invent such a mode in a magnetic metal. In our test it gave a stable ferromagnet (hcp Co) a mode of about 250i cm⁻¹ in two codes, where PBEsol has a real one at 266 cm⁻¹.", "The remaining notes are on the crystal's structure and ground state.", "The ground state's Fermi level lies about 0.3 eV below a gap of about 2.2 eV, with 2 holes between them for every 19 atoms."]}, "run_times": {"this_property": ["Our DFT code, r²SCAN single point, 92 runs (spin-polarised): from 21 s (19 atoms, 160 k-points) to 6.5 min (38 atoms, 80 k-points) on 16 vCPUs, summing to 4.3 h.", "phonopy, phonon spectrum and thermal properties from given force constants (19 atoms): 2 s on 4 vCPUs (Intel Xeon).", "phonopy, phonon density of states from given force constants (19 atoms): 2 s on 4 vCPUs (Intel Xeon).", "Together these used 69 vCPU-hours."]}}